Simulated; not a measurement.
{"formula": "Y6W0.5Te0.5O12", "space_group": "R-3", "property": "random alloy", "of": {"alloy": "Y6W1-xTexO12", "x": 0.5}, "method": {"name": "r²SCAN on a special quasirandom cell of 152 atoms, at 0 K and without the entropy of mixing; the gap is HSE06's without spin–orbit coupling, self-consistent on one k-point, plus what a dense mesh adds in the end members, and with degenerate band edges averaged", "program": "The DFT code, and icet 4.0 for the arrangement"}, "notes": ["In our tests two codes' mixing energies differed by up to 1.3 meV per atom, which here would be 0.10 eV in the interaction parameter.", "The cell holds only 4 W atoms, so it is a rough stand-in for a random alloy.", "The distances are means over each shared site's 6 nearest atoms.", "Coordinates of k are in the reciprocal axes of the conventional cell."], "caution": "Some of these results are doubtful; see the notes after them.", "values": {"band_gap_eV": 4.61, "band_gap_with_spin_orbit_eV": 4.51, "gap_type": null, "bowing_at_this_x_eV": null, "end_members_gaps_in_this_structure_eV": {"Y6WO12": 4.56, "Y6TeO12": 4.75}, "mixing_energy_meV_per_atom": 0.0, "interaction_parameter_eV_per_shared_site": 0.003, "formation_energy_eV_per_atom": -3.514, "density_g_per_cm3": 5.69, "volume_Å3_per_atom": 13.54, "volume_above_vegards_law_percent": 0.0, "mean_nearest_neighbour_distances_Å": {"W–O": 1.94, "Te–O": 1.95}}, "structure": {"cell": {"a": 9.773, "c": 9.329}, "sites": [["Y", "18f", 0.0417, 0.2539, 0.644], [{"W": 0.5, "Te": 0.5}, "3a", 0, 0, 0], ["O", "18f", 0.0318, 0.2238, 0.4007], ["O", "18f", 0.0392, 0.1837, 0.8883]], "relaxed_in": "r²SCAN", "starting_structure": "one between the relaxed Y6WO12 and Y6TeO12, both begun in the structure of Y6WO12, which is a measured one from the Crystallography Open Database"}, "ground_state": {"method": "r²SCAN", "program": "dft", "energy_above_hull_meV_per_atom": 0}, "notes_on_the_results": {"notes": ["The conduction bottom has only 45% of its weight near k = (0.02, 0.92, 0.04), unlike an end member's, so the gap counts as neither direct nor indirect. It may be narrower in a larger cell.", "The gap with spin–orbit coupling is HSE06's, less the 0.10 eV that the coupling takes from r²SCAN's gap in this cell.", "The bowing has no value, since a band edge is unlike the end members'. Taken as they stand, the gaps would give 1.80 eV.", "That figure is of the gap from near k = (0.47, −0.4, 0.17) to near k = (0.02, 0.92, 0.04), which is 4.56 eV in Y6WO12 and 5.55 in Y6TeO12.", "The structure is the supercell's average, in Y6WO12's symmetry, and the atoms lie up to 0.02 Å from its sites. A learned potential took the relaxation's first steps, and DFT finished it.", "The formation energy is relative to hcp Y (ferromagnetic in r²SCAN, unlike the real metal; the moments lower that metal by about 40 meV per Y atom), trigonal Te, bcc W and O₂ molecules."], "on_the_method": {"known_error": "In our tests on 35 oxides of early transition metals to which it gave over 4 eV, HSE06's gap was always wider than the measured one, mostly an edge of absorption, by 1.0 eV on average."}}, "run_times": {"this_property": ["r²SCAN single point (19 atoms, 54 k-points, spin-polarised): 3 s on one H100 GPU.", "r²SCAN single point, 2 runs (19 atoms): 7 s (3×3×3 k-mesh) and 14 s (160 k-points) on 4 vCPUs.", "r²SCAN relaxation (19 atoms, 54 k-points, 5 steps): 10 s on 16 vCPUs (AMD EPYC).", "r²SCAN single point with band energies, 2 runs (19 atoms, 54 k-points): 7 s (bands at 63 k-points) and 8 s (bands at 53 k-points) on 16 vCPUs (AMD EPYC).", "r²SCAN single point with band energies (19 atoms, 54 k-points, bands at 15 k-points): 10 s on 4 vCPUs (AMD EPYC).", "r²SCAN+SOC single point with band energies (19 atoms, 3×3×3 k-mesh, bands at 12 k-points): 10 s on 16 vCPUs (AMD EPYC).", "The learned potential PET-MAD, first guess at the structure, which DFT may not use (19 atoms): 12 s on 4 vCPUs (Intel Xeon).", "r²SCAN single point, 4 runs (19 atoms): from 15 s (64 k-points) to 20 s (54 k-points, spin-polarised) on 4 vCPUs, summing to 70 s.", "r²SCAN relaxation, 2 runs: 7 s (19 atoms, 54 k-points, 5 steps) and 1.8 min (152 atoms, 2×2×2 k-mesh, 4 steps) on 16 vCPUs (AMD EPYC).", "r²SCAN single point with band energies, 2 runs: 7 s (19 atoms, 54 k-points, bands at 63 k-points) and 72 s (152 atoms, 1 k-point, bands at 12 k-points) on 16 vCPUs (AMD EPYC).", "r²SCAN single point with band energies, 4 runs (19 atoms): from 7 s (8 k-points, bands at 5 k-points) to 13 s (54 k-points, bands at 18 k-points) on 4 vCPUs (AMD EPYC), summing to 40 s.", "The learned potential PET-MAD, relaxations of the shaken end members, with the choice of their supercell (152 atoms): 67 s on 4 vCPUs (Intel Xeon).", "HSE06 single point with band energies, 4 runs (19 atoms, bands at 5 k-points): from 20 s (3×3×3 k-mesh) to 39 s (8 k-points) on 16 vCPUs (AMD EPYC), summing to 2.0 min.", "icet and the learned potential PET-MAD, search for a special quasirandom structure, and its relaxation to start DFT from (152 atoms): 65 s on 4 vCPUs (AMD EPYC).", "r²SCAN+SOC single point with band energies (19 atoms, 8 k-points, bands at 5 k-points): 25 s on 4 vCPUs (AMD EPYC).", "r²SCAN+SOC single point with band energies, 2 runs: 11 s (19 atoms, 8 k-points, bands at 5 k-points) and 2.7 min (152 atoms, 1 k-point, bands at 2 k-points) on 16 vCPUs (AMD EPYC).", "HSE06 single point with unfolded bands (152 atoms, 1 k-point, bands at 5 k-points): 50 min on 32 vCPUs (AMD EPYC).", "Together these used 29 vCPU-hours and 3 s of an H100.", "Of these, the runs added for a random alloy's supercell (methods run: r²SCAN, a learned potential, HSE06, r²SCAN+SOC) used 29 vCPU-hours and 3 s of an H100.", "A calculation may also rest on runs that weren't added for it.", "Its runs, timed or not, include those on its pure end members."]}}